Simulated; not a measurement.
{"formula": "Y2W2O7", "space_group": "C2/m", "property": "electronic permittivity and Born charges", "method": {"name": "HSE06 perturbation theory, with the ions held, on the structure from r²SCAN+U (U = 3 eV on W), in its magnetic order and averaged over that order's domains", "program": "dft", "known_error": "In our tests of HSE06 on 15 magnetic insulators, beside four in which it gave no value or didn't finish, the electronic permittivity was typically 6% from the measured one, and no crystal's mean error was much over 10%, except in two compounds of Eu, whose values were 20 and 51% too high, but no tested crystal had a moment on a 4d or 5d metal."}, "notes": ["The indices and the reflectance, at normal incidence, hold well below the gap and above the vibrations, and the polarisability is by Clausius and Mossotti's relation. A single permittivity is a mean over directions, and the single index and the reflectance follow from the mean electronic permittivity. The principal indices are listed lowest first, and the birefringence is their spread.", "Tensors have x along a and y in the plane of a and b, and a Born tensor is that of the atom at its site's listed position, with a row for each direction of the field. An element's sites are numbered in the structure's order.", "The structure's stability wasn't tested in HSE06.", "The values leave out spin–orbit coupling.", "The remaining notes are on the crystal's structure and ground state.", "The gap in r²SCAN+U may be too narrow, but a U on Mo or W can also open a gap in a crystal that is really a metal.", "The magnetic orders were compared without spin–orbit coupling, which is strong on W, and can change which is lowest.", "r²SCAN+U can choose the wrong magnetic order, or give one to a crystal that really has none."], "caution": "Some of these results are doubtful; see the notes after them.", "values": {"electronic_permittivity": 6.17, "refractive_index": 2.48, "principal_refractive_indices": [2.409, 2.497, 2.542], "birefringence": 0.133, "reflectance_below_the_gap": 0.181, "electronic_polarisability_Å3_per_formula_unit": 20.7, "electronic_permittivity_tensor": [[6.26, 0, -0.07], [0, 5.81, 0], [-0.07, 0, 6.44]], "born_charges_e": [{"site": "Y1", "mean": 3.87, "tensor": [[3.91, 0, -0.11], [0, 4.0, 0], [-0.25, 0, 3.69]]}, {"site": "Y2", "mean": 3.9, "tensor": [[3.99, 0, 0.17], [0, 3.82, 0], [0.07, 0, 3.88]]}, {"site": "Y3", "mean": 3.89, "tensor": [[3.98, -0.1, -0.09], [-0.11, 3.91, 0.22], [0.1, 0.25, 3.79]]}, {"site": "W1", "mean": 7.54, "tensor": [[7.94, 0, -0.35], [0, 7.95, 0], [-0.17, 0, 6.73]]}, {"site": "W2", "mean": 2.7, "tensor": [[1.77, 0, 1.03], [0, 3.23, 0], [0.74, 0, 3.11]]}, {"site": "W3", "mean": 5.16, "tensor": [[6.34, 0.34, -0.78], [0.44, 4.82, 1.42], [-0.75, 0.83, 4.31]]}, {"site": "O1", "mean": -2.59, "tensor": [[-2.7, 0, 0.06], [0, -2.59, 0], [0.04, 0, -2.49]]}, {"site": "O2", "mean": -2.72, "tensor": [[-2.24, 0, -0.22], [0, -4.11, 0], [-0.14, 0, -1.82]]}, {"site": "O3", "mean": -2.56, "tensor": [[-3.13, 0, 0.73], [0, -1.67, 0], [1.59, 0, -2.89]]}, {"site": "O4", "mean": -2.69, "tensor": [[-2.11, 0.8, -0.36], [0.73, -2.91, 0.74], [-0.78, 1.54, -3.04]]}, {"site": "O5", "mean": -2.4, "tensor": [[-3.42, 0.36, 0.33], [0.7, -2.01, -0.06], [0.26, 0.02, -1.76]]}]}, "structure": {"cell": {"a": 12.416, "b": 7.274, "c": 7.307, "beta": 123.97}, "sites": [["Y", "2a", 0, 0, 0], ["Y", "2c", 0, 0, 0.5], ["Y", "4e", 0.25, 0.25, 0], ["W", "2b", 0, 0.5, 0], ["W", "2d", 0, 0.5, 0.5], ["W", "4f", 0.25, 0.25, 0.5], ["O", "4i", 0.1243, 0, 0.8749], ["O", "4i", 0.1628, 0, 0.3929], ["O", "4i", 0.4094, 0, 0.1522], ["O", "8j", 0.1199, 0.2929, 0.1621], ["O", "8j", 0.1309, 0.2753, 0.6039]], "relaxed_in": "r²SCAN+U (U = 3 eV on W)", "starting_structure": "a calculated one from the Alexandria database"}, "ground_state": {"method": "r²SCAN+U", "program": "dft", "energy_above_hull_meV_per_atom": 52, "magnetic_order": "antiferromagnetic", "kind_of_order_is_decided_in_this_method": false}, "notes_on_the_results": {"notes": ["Where the gap without exact exchange is narrow or closed, as it is here, HSE06's electronic permittivity can be far off.", "The remaining notes are on the crystal's structure and ground state.", "Another structure of this formula, one from the Materials Project in space group I4_1/a, lies 5 meV per atom below the crystal.", "The lowest calculated mixture of competing phases rests on the fitted energy of W, with which that metal's compounds are usually off by 0.1 eV for each of its atoms, and seldom by over 0.3. Alloys and other metal-rich compounds of W are left out in r²SCAN+U, and one of them might lower the mixture.", "The magnetic order is undecided, since the lowest states are too close to rank with confidence.", "In its magnetic order, a distortion shifts atoms by up to 0.05 Å, which is averaged out in the structure that is given.", "The ground state's band edges weren't searched for again with spin–orbit coupling, so its gap with that may be too wide."]}, "run_times": {"this_property": ["HSE06 single point (44 atoms, 18 k-points, spin-polarised): 22 min on 16 vCPUs (AMD EPYC).", "HSE06 DFPT permittivity and Born charges with their ground state (44 atoms, 18 k-points, spin-polarised): 2.0 h on 32 vCPUs (AMD EPYC).", "Together these used 71 vCPU-hours."]}}